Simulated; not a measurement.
{"formula": "K6HgSe4", "space_group": "P6_3mc", "property": "effective masses", "method": {"name": "r²SCAN+rVV10 without spin–orbit coupling or phonons, as the bare bands' conductivity masses, averaged over each edge's carriers at 300 K", "program": "The DFT code and BoltzTraP2 26.3.1", "known_error": "In our tests against HSE06 with spin–orbit coupling, r²SCAN's mean masses were 8% off for the electrons of 12 semiconductors and 13% off for the holes of nine, which were mostly too light."}, "notes": ["A carrier's mass is the harmonic mean over directions.", "The distance to the next band is the least at one k-point, among the states within 0.1 eV of the edge.", "Spin–orbit coupling on its heavy atoms can change the masses markedly.", "The remaining notes are on the crystal's structure and ground state.", "The gap in r²SCAN+rVV10 is typically 20 to 30% too narrow, by our tests."], "structure": {"cell": {"a": 10.352, "c": 7.795}, "sites": [["K", "6c", 0.1495, 0.8505, 0], ["K", "6c", 0.4754, 0.5246, 0.3227], ["Hg", "2b", "1/3", "2/3", 0.6974], ["Se", "2b", "1/3", "2/3", 0.0481], ["Se", "6c", 0.1893, 0.8107, 0.5937]], "relaxed_in": "r²SCAN+rVV10", "starting_structure": "a calculated one from the Materials Project"}, "values": {"electron_mass_mₑ": 0.33, "electron_masses_by_direction_mₑ": {"in the ab plane": 0.31, "along c": 0.37}, "electron_density_of_states_mass_mₑ": 0.32, "effective_density_of_conduction_states_at_300_K_per_cm3": 4.5e+18, "conduction_bottom_at": "Γ", "distance_to_the_next_conduction_band_eV": 0.96, "hole_mass_mₑ": 2.1, "hole_masses_by_direction_mₑ": {"in the ab plane": 6.3, "along c": 0.89}, "hole_density_of_states_mass_mₑ": 2.6, "effective_density_of_valence_states_at_300_K_per_cm3": 1.1e+20, "valence_top_at": "Γ", "distance_to_the_next_valence_band_eV": 0.08}, "ground_state": {"method": "r²SCAN+rVV10", "program": "dft", "energy_above_hull_meV_per_atom": 0, "magnetic_order": "none"}, "run_times": {"this_property": ["r²SCAN+rVV10 single point with band energies, 5 runs (22 atoms, 3×3×3 k-mesh): from 14 s (bands at 16 k-points) to 2.1 min (bands at 320 k-points) on 16 vCPUs (AMD EPYC), summing to 5.0 min.", "BoltzTraP2, band interpolation and Boltzmann transport (22 atoms, 8 bands, 94 irreducible k-points): 4 s on 4 vCPUs (AMD EPYC).", "Together these used 79 vCPU-minutes."]}}